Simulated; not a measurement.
{"title": "The resistivity that dilute W adds to TiSi", "method": "Plane-wave PAW DFT in our DFT code, at 570 eV with a Fermi–Dirac smearing of 0.1 eV. In a small cell of 64 sites, r²SCAN relaxed each defect from one or more shaken starts with no symmetry, and the lowest end was searched for lower electronic and magnetic states in each functional but LAK, which is run without spin, and only where r²SCAN finds no moment. A moment that gains under 0.01 eV is dropped. That form, and up to two within 0.2 eV of it, were then relaxed with their symmetry held in a large cell of 192 sites at the crystal's own lattice, which chose between them. The resistivity is that of a lone defect in the infinite metal, to all orders in the large cell's self-consistent potential (on 3×3×3 k-points), and is averaged over its equivalent sites and orientations. One at.% is one defect for each 100 of the crystal's atoms. PBEsol, RPBE and LAK take the same structure, scaled to their own volume of the crystal. It's the cold, dilute limit, with no phonons, clusters or Kondo effect, and with no spin–orbit coupling unless that is named.", "our tests": "In our r²SCAN tests on about ten symmetric defects in six good metals, a denser mesh or a smearing of 0.04 eV changed the resistivity by at most 2%, and a cell of half the size by at most 4% (or 5% for one very weak scatterer). On 28 impurities' places, about twice as many fresh starts of the same kinds found nothing lower by more than about 0.01 eV, but other kinds of start often did. The functionals' spread is no bound on the error. Where H, B, C, N, O, F, P, S, Cl or Ar stands for a host atom, it was also searched from farther off that site. That found a lower form or pair at about one site in five, as their records say. Other guests had that search only in a few roomy hosts. About 600 of the searched sites also had a wider search in VASP, which led to a still lower form or pair at about 4% of them, so some of the rest probably have one too.", "lab check": "This method passed its lab check on elemental metals. The main method differed from the measured residual resistivities of 67 solutes and vacancies, in 12 elemental metals, by 30% on average, where our limit for passing is 35%. The 6 vacancies were off by a factor of 1.6 on average (5 too high), and the 12 solutes in cobalt by a factor of 1.6 on average (11 too low). The worst was a magnetic solute, too low by a factor of 4.9 in r²SCAN, but within a quarter in three other functionals. The main method differed from 6 less certain values, among them Ru's only two, by a factor of 2.3 on average. We found no measurement for Rh, Ir or a compound.", "host": {"formula": "TiSi", "structure": "FeB type", "space group": "Pnma (62)", "a, b and c in r²SCAN, Å": [6.508, 3.631, 4.991]}, "defects": [{"defect": "W on the Ti site", "the added resistivity in the dilute limit, in µΩ·cm per at.%, as a mean over directions": {"r²SCAN": 24.3, "PBEsol": 22.1, "RPBE": 23.5, "LAK": 25.3}, "the methods' range, as % of their mean": 13, "that resistivity along each axis, in r²SCAN": {"a": 24.9, "b": 23.1, "c": 25.0}, "that resistivity from the small cell, in r²SCAN": {"relaxed": 27.9, "with the host's atoms left on their sites": 27.3, "relaxed, with spin–orbit coupling": 29.0}, "the relaxed defect, in r²SCAN": {"nearest atoms' distances from it, Å (and those of their sites in the perfect crystal)": ["1 Si at 2.54 (2.56)", "2 Si at 2.57 (2.57)", "2 Si at 2.58 (2.58)", "1 Si at 2.71 (2.72)", "1 Si at 2.75 (2.75)", "2 Ti at 3.18 (3.19)"], "largest move of a host atom, Å": 0.02, "swelling of the crystal at a fixed number of sites, Å³, from the stress": -2.9, "Bader charge, e": 0.2, "host atoms' median Bader charges, e": {"Ti": 1.26, "Si": -1.26}}, "search": {"starts": 1}, "doubts": ["Some of these results are doubtful; see the notes after them."], "notes_on_the_results": {"doubts": ["Defects add very much in this crystal, as they do in semimetals. The value is only the slope at vanishing concentration, with the pure, cold crystal's Fermi level. A whole at.% would shift and blur the bands, and may add far less, as it may at room temperature."]}}, {"defect": "W on the Si site", "the added resistivity in the dilute limit, in µΩ·cm per at.%, as a mean over directions": {"r²SCAN": 73.8, "PBEsol": 77.8, "RPBE": 74.5, "LAK": 68.9}, "the methods' range, as % of their mean": 12, "that resistivity along each axis, in r²SCAN": {"a": 74.7, "b": 73.5, "c": 73.1}, "that resistivity from the small cell, in r²SCAN": {"relaxed": 79.3, "with the host's atoms left on their sites": 120.0, "relaxed, with spin–orbit coupling": 82.4}, "the relaxed defect, in r²SCAN": {"nearest atoms' distances from it, Å (and those of their sites in the perfect crystal)": ["1 Ti at 2.52 (2.39)", "2 Si at 2.53 (2.55)", "2 Ti at 2.56 (2.34)", "2 Ti at 2.70 (2.76)", "1 Ti at 2.73 (2.70)", "1 Si at 2.84 (3.05)", "1 Ti at 3.08 (3.11)"], "largest move of a host atom, Å": 0.25, "distance from the site's middle, Å": 0.37, "swelling of the crystal at a fixed number of sites, Å³, from the stress": 8.2, "Bader charge, e": -1.0, "host atoms' median Bader charges, e": {"Ti": 1.26, "Si": -1.26}}, "search": {"starts": 1}, "doubts": ["Some of these results are doubtful; see the notes after them."], "notes_on_the_results": {"doubts": ["Defects add very much in this crystal, as they do in semimetals. The value is only the slope at vanishing concentration, with the pure, cold crystal's Fermi level. A whole at.% would shift and blur the bands, and may add far less, as it may at room temperature."]}}], "where it sits": {"about": "Each place's energy over the lowest one's, in eV, with any host atom that it replaces returned to the crystal. Vibrations are left out, and this doesn't say how much dissolves. The energies depend on the host's chemical potentials, and are given at the two outer bounds, where one of its own point defects costs nothing. A compound that forms a second phase first can stop an eV or more short of either. A functional is left out if those defects lack it, or if in it they would form by themselves. A place that is lowest at both bounds is lowest at any composition, and otherwise these don't settle it.", "at the bound that is rich in Ti": {"on the Ti site": {"r²SCAN": 0.94, "PBEsol": 0.9, "RPBE": 0.99}, "on the Si site": {"r²SCAN": 0.0, "PBEsol": 0.0, "RPBE": 0.0}}, "at the bound that is rich in Si": {"on the Ti site": {"r²SCAN": 0.0, "PBEsol": 0.0, "RPBE": 0.0}, "on the Si site": {"r²SCAN": 6.08, "PBEsol": 5.76, "RPBE": 5.4}}, "halfway between those": {"on the Ti site": {"r²SCAN": 0.0, "PBEsol": 0.0, "RPBE": 0.0}, "on the Si site": {"r²SCAN": 2.57, "PBEsol": 2.43, "RPBE": 2.2}}}, "series": ["The resistivity of W in place of an atom in conductors for wiring (those whose own defects typically add over 60 µΩ·cm per at.%)", "The resistivity of foreign atoms on the Ti site of TiSi", "The resistivity of foreign atoms on the Si site of TiSi"], "structures, in r²SCAN": {"crystal": {"primitive vectors, Å": [[0.0, 3.6313, 0.0], [0.0, 0.0, 4.9906], [6.5078, 0.0, 0.0]], "atoms, Å": ["Ti 4.3989 0.9078 1.8552", "Ti 2.1089 2.7234 3.1354", "Ti 5.3628 2.7234 4.3505", "Ti 1.145 0.9078 0.6401", "Si 3.5399 0.9078 4.2686", "Si 2.9679 2.7234 0.722", "Si 6.2218 2.7234 1.7733", "Si 0.286 0.9078 3.2173"], "supercell, in primitive vectors": [[-3, 2, 0], [3, 2, 0], [0, -2, -2]]}, "W on the Ti site": {"place in the crystal, Å": [4.399, 0.908, 1.855], "nearest atoms, from there": ["W 0 0 0.002", "Si -0.851 0 2.399", "Si 1.82 1.814 -0.08", "Si 1.82 -1.814 -0.08", "Si -1.425 1.817 -1.139", "Si -1.425 -1.817 -1.139", "Si -0.849 0 -2.573", "Si 2.393 0 1.365", "Ti -2.282 1.813 1.273", "Ti -2.282 -1.813 1.273", "Ti 0.959 1.821 2.491", "Ti 0.959 -1.821 2.491", "Ti 0.97 -1.814 -2.492", "Ti 0.97 1.814 -2.492", "Ti -3.239 0 -1.202", "Ti 3.236 0 -1.219", "Ti -0.002 3.62 0.006", "Ti -0.002 -3.62 0.006", "Si -4.116 0 1.363", "Si 2.4 0 -3.636", "Si -0.862 3.636 2.415", "Si -0.862 -3.636 2.415", "Si -1.43 -1.816 3.85", "Si -1.43 1.816 3.85", "Si -0.849 -3.633 -2.574", "Si -0.849 3.633 -2.574"]}, "W on the Si site": {"place in the crystal, Å": [3.54, 0.908, 4.269], "nearest atoms, from there": ["W 0.362 0 -0.079", "Si -0.525 -1.826 1.427", "Si -0.525 1.826 1.427", "Ti -1.377 1.791 -1.11", "Ti -1.377 -1.791 -1.11", "Ti 0.855 0 -2.55", "Ti -2.356 0 1.372", "Ti 0.837 0 2.606", "Ti 1.875 2.058 0.137", "Ti 1.875 -2.058 0.137", "Si 3.056 0 -0.983", "Si -3.219 0 -1.047", "Si -0.031 3.697 0.007", "Si -0.031 -3.697 0.007", "Si -0.588 1.833 -3.57", "Si -0.588 -1.833 -3.57", "Si 2.692 1.855 -2.492", "Si 2.692 -1.855 -2.492", "Si 2.676 -1.838 2.537", "Si 2.676 1.838 2.537", "Ti 4.055 0 1.365", "Ti -2.398 0 -3.648", "Ti 0.862 3.655 -2.414", "Ti 0.862 -3.655 -2.414", "Ti -1.423 -1.819 3.856", "Ti -1.423 1.819 3.856"]}}, "run_times": ["r²SCAN relaxation of the perfect crystal in our DFT code (8 atoms): 20 s on 8 vCPUs (AMD EPYC).", "r²SCAN relaxations from several starts, without symmetry, in our DFT code, 2 runs (64 atoms): 511 to 763 s each on 16 vCPUs (AMD EPYC, Intel Xeon 6975P-C).", "r²SCAN search for lower electronic states in our DFT code, 2 runs (64 atoms): 575 to 757 s each on 16 vCPUs (Intel Xeon, Intel Xeon 6975P-C).", "PBEsol stresses of the perfect crystal, for its volume, in our DFT code (8 atoms): 35 s on 8 vCPUs (AMD EPYC).", "PBEsol search for lower electronic states in our DFT code, 2 runs (64 atoms): 250 to 641 s each on 16 vCPUs (Intel Xeon, Intel Xeon 6975P-C).", "RPBE stresses of the perfect crystal, for its volume, in our DFT code (8 atoms): 35 s on 8 vCPUs (AMD EPYC).", "RPBE search for lower electronic states in our DFT code, 2 runs (64 atoms): 258 to 391 s each on 16 vCPUs (AMD EPYC 9755, Intel Xeon).", "r²SCAN relaxation in our DFT code, 2 runs (192 atoms): 445 to 507 s each on 16 vCPUs (Intel Xeon, Intel Xeon 6975P-C).", "r²SCAN residual resistivity in our DFT code, 6 runs (64 to 192 atoms): 186 to 1,093 s each on 16 vCPUs (AMD EPYC, AMD EPYC 9755, Intel Xeon).", "PBEsol residual resistivity in our DFT code, 2 runs (192 atoms): 389 to 469 s each on 16 vCPUs (AMD EPYC 9R45, Intel Xeon 6975P-C).", "RPBE residual resistivity in our DFT code, 2 runs (192 atoms): 288 to 734 s each on 16 vCPUs (AMD EPYC 9R45, Intel Xeon).", "LAK stresses of the perfect crystal, for its volume, in our DFT code (8 atoms): 43 s on 8 vCPUs (AMD EPYC).", "LAK residual resistivity in our DFT code, 2 runs (192 atoms): 799 to 1,194 s each on 16 vCPUs (AMD EPYC 9755, Intel Xeon 6975P-C).", "r²SCAN+SOC residual resistivity in our DFT code, 2 runs (64 atoms): 1,078 to 1,472 s each on 16 vCPUs (AMD EPYC, AMD EPYC 9755).", "r²SCAN single point on the perfect supercell in our DFT code, 2 runs (64 to 192 atoms): 17 to 35 s each on 16 vCPUs (AMD EPYC).", "PBEsol single point on the perfect supercell in our DFT code (192 atoms): 50 s on 16 vCPUs (AMD EPYC).", "RPBE single point on the perfect supercell in our DFT code (192 atoms): 30 s on 16 vCPUs (AMD EPYC).", "r²SCAN stresses of the perfect crystal, for its volume, in our DFT code (8 atoms): 40 s on 8 vCPUs (AMD EPYC)."]}